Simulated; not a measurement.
{"material": "amorphous Ta₀.₇Sc₀.₃O₂.₂ on 4H-SiC", "family": "amorphous insulators on GaN and silicon carbide", "design": {"channel": "4H-SiC", "host": "Ta", "guest": "Sc", "share": 0.3, "nitrogen": 0}, "what": "one periodic stack of amorphous Ta₀.₇Sc₀.₃O₂.₂ and 4H-SiC(0001), with two interfaces", "formula": "Sc9Ta21C120H24O78Si120", "method": "Quenched from the melt with the learned potential PET-MAD, and partly relaxed in r²SCAN with the channel's inner planes held. The barriers use this stack's line-up, HSE06 edges for the channel, and dielectric-dependent PBE0 edges for the vibrating glass. The channel is two mirrored halves, whose backs are capped with hydrogen and face each other across a gap.", "check_against_measurements": {"summary": "Barriers for holes were compared with 18 photoemission values from three groups, mostly of simple oxides on GaN. A change of insulator within one group's values was 0.63 eV off, against 1.03 eV for predicting no change, but among the metal oxides alone it was hardly better than predicting no change. Barriers for electrons failed the same check (1.6 eV off, no better than no change), and oxynitrides, the interface's own dipole and the other properties are unchecked.", "properties": {"barrier for holes": {"bar": "missed, with an error in a change of 0.63 eV, where 0.5 was allowed and predicting no change gives 1.03", "least_change_taken_as_resolved": "0.65 eV"}}, "failed": {"barrier for electrons": "an error in a change of 1.63 eV, against a bar of 0.50 and 1.60 for predicting no change"}}, "known_limit": "Against 12 measured cases on GaN and SiC, ten of this method's conduction edges were within about 0.8 eV, as often high as low. MgO's was about 3 eV too low, and that of an oxide of Al and Ti 1.5 eV too high. So a change in the barrier for electrons between insulators was no better than predicting none.", "caveats": ["By our own rule, a cell is partly crystallised if its cations' strongest Bragg peak is over half a perfect crystal's. Glassy ones have 0.15 to 0.4 of it, and some lie between.", "The hybrid's gaps of these glasses can miss those of real films by about 2 eV either way. Silica's is 9.9 eV against a measured 8.9 (Afanas'ev and Stesmans, 2000), and MgO's barriers on GaN are 2.3 eV for holes and 0.1 for electrons, against a measured 1.2 and 2.8 (Supardan and colleagues, 2019)."], "quench_ps": 13.8, "partly_crystallised": false, "strongest_bragg_peak_of_the_cations": 0.323, "barriers_ev": {"electrons": 0.568, "holes": 2.124}, "r2scan_gap_at_one_k_point_ev": 2.582, "largest_force_left_ev_angstrom": 0.059, "structure_from_learned_potential": {"lattice_angstrom": [[9.228, 5.328, 0.0], [-9.228, 5.328, 0.0], [0.0, 0.0, 46.109]], "sites_fractional": [["Si", 0.9976, 0.4994, 0.5954], ["Si", 0.1609, 0.8329, 0.5953], ["Si", 0.9986, 0.9985, 0.5932], ["Si", 0.1685, 0.337, 0.5928], ["Si", 0.3379, 0.6757, 0.5958], ["Si", 0.3339, 0.1678, 0.5946], ["Si", 0.4952, 0.4962, 0.5949], ["Si", 0.6647, 0.8353, 0.5946], ["Si", 0.5014, 0.0031, 0.5935], ["Si", 0.6643, 0.3347, 0.5931], ["Si", 0.8328, 0.6663, 0.5936], ["Si", 0.8398, 0.1677, 0.5945], ["C", 0.1665, 0.668, 0.5824], ["C", 0.3316, 0.9996, 0.5816], ["C", 0.1666, 0.1663, 0.5806], ["C", 0.3348, 0.5066, 0.5809], ["C", 0.5013, 0.8374, 0.5801], ["C", 0.4977, 0.3323, 0.5797], ["C", 0.6642, 0.6664, 0.582], ["C", 0.8326, 0.9991, 0.5804], ["C", 0.6701, 0.1687, 0.5813], ["C", 0.8323, 0.5004, 0.5802], ["C", 0.9979, 0.833, 0.5798], ["C", 0.0008, 0.3357, 0.5805], ["Si", 0.1667, 0.6668, 0.5406], ["Si", 0.3327, 0.9997, 0.5401], ["Si", 0.1668, 0.1664, 0.5397], ["Si", 0.3338, 0.5019, 0.54], ["Si", 0.5001, 0.8338, 0.5396], ["Si", 0.4993, 0.3332, 0.5395], ["Si", 0.6659, 0.6665, 0.5403], ["Si", 0.833, 0.9997, 0.5396], ["Si", 0.6676, 0.1669, 0.5399], ["Si", 0.8333, 0.5001, 0.5397], ["Si", 0.9997, 0.8331, 0.5394], ["Si", 0.9999, 0.3339, 0.5398], ["C", 0.1667, 0.5, 0.5262], ["C", 0.3333, 0.8333, 0.5262], ["C", 0.1667, 1.0, 0.5262], ["C", 0.3333, 0.3333, 0.5262], ["C", 0.5, 0.6667, 0.5262], ["C", 0.5, 0.1667, 0.5262], ["C", 0.6667, 0.5, 0.5262], ["C", 0.8333, 0.8333, 0.5262], ["C", 0.6667, 1.0, 0.5262], ["C", 0.8333, 0.3333, 0.5262], ["C", 0.0, 0.6667, 0.5262], ["C", 0.0, 0.1667, 0.5262], ["Si", 0.1667, 0.5, 0.4851], ["Si", 0.3333, 0.8333, 0.4851], ["Si", 0.1667, 1.0, 0.4851], ["Si", 0.3333, 0.3333, 0.4851], ["Si", 0.5, 0.6667, 0.4851], ["Si", 0.5, 0.1667, 0.4851], ["Si", 0.6667, 0.5, 0.4851], ["Si", 0.8333, 0.8333, 0.4851], ["Si", 0.6667, 1.0, 0.4851], ["Si", 0.8333, 0.3333, 0.4851], ["Si", 0.0, 0.6667, 0.4851], ["Si", 0.0, 0.1667, 0.4851], ["C", 0.1667, 0.6667, 0.4714], ["C", 0.3333, 0.0, 0.4714], ["C", 0.1667, 0.1667, 0.4714], ["C", 0.3333, 0.5, 0.4714], ["C", 0.5, 0.8333, 0.4714], ["C", 0.5, 0.3333, 0.4714], ["C", 0.6667, 0.6667, 0.4714], ["C", 0.8333, 0.0, 0.4714], ["C", 0.6667, 0.1667, 0.4714], ["C", 0.8333, 0.5, 0.4714], ["C", 0.0, 0.8333, 0.4714], ["C", 0.0, 0.3333, 0.4714], ["Si", 0.1667, 0.6667, 0.4305], ["Si", 0.3333, 0.0, 0.4305], ["Si", 0.1667, 0.1667, 0.4305], ["Si", 0.3333, 0.5, 0.4305], ["Si", 0.5, 0.8333, 0.4305], ["Si", 0.5, 0.3333, 0.4305], ["Si", 0.6667, 0.6667, 0.4305], ["Si", 0.8333, 0.0, 0.4305], ["Si", 0.6667, 0.1667, 0.4305], ["Si", 0.8333, 0.5, 0.4305], ["Si", 0.0, 0.8333, 0.4305], ["Si", 0.0, 0.3333, 0.4305], ["C", 1.0, 0.5, 0.417], ["C", 0.1667, 0.8333, 0.417], ["C", 0.0, 0.0, 0.417], ["C", 0.1667, 0.3333, 0.417], ["C", 0.3333, 0.6667, 0.417], ["C", 0.3333, 0.1667, 0.417], ["C", 0.5, 0.5, 0.417], ["C", 0.6667, 0.8333, 0.417], ["C", 0.5, 1.0, 0.417], ["C", 0.6667, 0.3333, 0.417], ["C", 0.8333, 0.6667, 0.417], ["C", 0.8333, 0.1667, 0.417], ["Si", 1.0, 0.5, 0.3759], ["Si", 0.1667, 0.8333, 0.3759], ["Si", 0.0, 0.0, 0.3759], ["Si", 0.1667, 0.3333, 0.3759], ["Si", 0.3333, 0.6667, 0.3759], ["Si", 0.3333, 0.1667, 0.3759], ["Si", 0.5, 0.5, 0.3759], ["Si", 0.6667, 0.8333, 0.3759], ["Si", 0.5, 1.0, 0.3759], ["Si", 0.6667, 0.3333, 0.3759], ["Si", 0.8333, 0.6667, 0.3759], ["Si", 0.8333, 0.1667, 0.3759], ["C", 0.1667, 0.6667, 0.3622], ["C", 0.3333, 0.0, 0.3622], ["C", 0.1667, 0.1667, 0.3622], ["C", 0.3333, 0.5, 0.3622], ["C", 0.5, 0.8333, 0.3622], ["C", 0.5, 0.3333, 0.3622], ["C", 0.6667, 0.6667, 0.3622], ["C", 0.8333, 0.0, 0.3622], ["C", 0.6667, 0.1667, 0.3622], ["C", 0.8333, 0.5, 0.3622], ["C", 0.0, 0.8333, 0.3622], ["C", 0.0, 0.3333, 0.3622], ["H", 0.1667, 0.6667, 0.339], ["H", 0.3333, 0.0, 0.339], ["H", 0.1667, 0.1667, 0.339], ["H", 0.3333, 0.5, 0.339], ["H", 0.5, 0.8333, 0.339], ["H", 0.5, 0.3333, 0.339], ["H", 0.6667, 0.6667, 0.339], ["H", 0.8333, 0.0, 0.339], ["H", 0.6667, 0.1667, 0.339], ["H", 0.8333, 0.5, 0.339], ["H", 0.0, 0.8333, 0.339], ["H", 0.0, 0.3333, 0.339], ["Si", 0.0019, 0.5019, 0.9996], ["Si", 0.1671, 0.8375, 0.9991], ["Si", 0.9981, 0.0006, 0.9992], ["Si", 0.1653, 0.3343, 0.9995], ["Si", 0.3348, 0.6721, 1.0], ["Si", 0.3324, 0.1722, 0.9994], ["Si", 0.5014, 0.5032, 0.0008], ["Si", 0.6646, 0.8347, 0.0005], ["Si", 0.5052, 0.0089, 0.998], ["Si", 0.6684, 0.3392, 0.0009], ["Si", 0.8339, 0.668, 0.0006], ["Si", 0.8333, 0.1653, 0.0011], ["C", 0.168, 0.6707, 0.0131], ["C", 0.335, 0.0049, 0.012], ["C", 0.1653, 0.1683, 0.0134], ["C", 0.3332, 0.5023, 0.013], ["C", 0.5, 0.8388, 0.0134], ["C", 0.5003, 0.3364, 0.0138], ["C", 0.6671, 0.6686, 0.014], ["C", 0.8319, 0.9986, 0.0141], ["C", 0.6691, 0.1723, 0.0138], ["C", 0.8356, 0.5029, 0.0139], ["C", 0.0001, 0.8349, 0.0131], ["C", 0.0007, 0.3343, 0.0136], ["Si", 0.167, 0.6677, 0.0543], ["Si", 0.3337, 0.0008, 0.0538], ["Si", 0.1663, 0.1669, 0.0543], ["Si", 0.3331, 0.5002, 0.0544], ["Si", 0.4999, 0.8347, 0.0543], ["Si", 0.4998, 0.3336, 0.0547], ["Si", 0.6668, 0.6671, 0.0548], ["Si", 0.8331, 0.9996, 0.0547], ["Si", 0.6669, 0.1675, 0.0546], ["Si", 0.8339, 0.5003, 0.0547], ["Si", 0.0001, 0.8337, 0.0543], ["Si", 0.0003, 0.3334, 0.0545], ["C", 0.1667, 0.5, 0.0681], ["C", 0.3333, 0.8333, 0.0681], ["C", 0.1667, 1.0, 0.0681], ["C", 0.3333, 0.3333, 0.0681], ["C", 0.5, 0.6667, 0.0681], ["C", 0.5, 0.1667, 0.0681], ["C", 0.6667, 0.5, 0.0681], ["C", 0.8333, 0.8333, 0.0681], ["C", 0.6667, 1.0, 0.0681], ["C", 0.8333, 0.3333, 0.0681], ["C", 0.0, 0.6667, 0.0681], ["C", 0.0, 0.1667, 0.0681], ["Si", 0.1667, 0.5, 0.1092], ["Si", 0.3333, 0.8333, 0.1092], ["Si", 0.1667, 1.0, 0.1092], ["Si", 0.3333, 0.3333, 0.1092], ["Si", 0.5, 0.6667, 0.1092], ["Si", 0.5, 0.1667, 0.1092], ["Si", 0.6667, 0.5, 0.1092], ["Si", 0.8333, 0.8333, 0.1092], ["Si", 0.6667, 1.0, 0.1092], ["Si", 0.8333, 0.3333, 0.1092], ["Si", 0.0, 0.6667, 0.1092], ["Si", 0.0, 0.1667, 0.1092], ["C", 0.1667, 0.6667, 0.1229], ["C", 0.3333, 0.0, 0.1229], ["C", 0.1667, 0.1667, 0.1229], ["C", 0.3333, 0.5, 0.1229], ["C", 0.5, 0.8333, 0.1229], ["C", 0.5, 0.3333, 0.1229], ["C", 0.6667, 0.6667, 0.1229], ["C", 0.8333, 0.0, 0.1229], ["C", 0.6667, 0.1667, 0.1229], ["C", 0.8333, 0.5, 0.1229], ["C", 0.0, 0.8333, 0.1229], ["C", 0.0, 0.3333, 0.1229], ["Si", 0.1667, 0.6667, 0.1638], ["Si", 0.3333, 0.0, 0.1638], ["Si", 0.1667, 0.1667, 0.1638], ["Si", 0.3333, 0.5, 0.1638], ["Si", 0.5, 0.8333, 0.1638], ["Si", 0.5, 0.3333, 0.1638], ["Si", 0.6667, 0.6667, 0.1638], ["Si", 0.8333, 0.0, 0.1638], ["Si", 0.6667, 0.1667, 0.1638], ["Si", 0.8333, 0.5, 0.1638], ["Si", 0.0, 0.8333, 0.1638], ["Si", 0.0, 0.3333, 0.1638], ["C", 1.0, 0.5, 0.1774], ["C", 0.1667, 0.8333, 0.1774], ["C", 0.0, 0.0, 0.1774], ["C", 0.1667, 0.3333, 0.1774], ["C", 0.3333, 0.6667, 0.1774], ["C", 0.3333, 0.1667, 0.1774], ["C", 0.5, 0.5, 0.1774], ["C", 0.6667, 0.8333, 0.1774], ["C", 0.5, 1.0, 0.1774], ["C", 0.6667, 0.3333, 0.1774], ["C", 0.8333, 0.6667, 0.1774], ["C", 0.8333, 0.1667, 0.1774], ["Si", 1.0, 0.5, 0.2184], ["Si", 0.1667, 0.8333, 0.2184], ["Si", 0.0, 0.0, 0.2184], ["Si", 0.1667, 0.3333, 0.2184], ["Si", 0.3333, 0.6667, 0.2184], ["Si", 0.3333, 0.1667, 0.2184], ["Si", 0.5, 0.5, 0.2184], ["Si", 0.6667, 0.8333, 0.2184], ["Si", 0.5, 1.0, 0.2184], ["Si", 0.6667, 0.3333, 0.2184], ["Si", 0.8333, 0.6667, 0.2184], ["Si", 0.8333, 0.1667, 0.2184], ["C", 0.1667, 0.6667, 0.2321], ["C", 0.3333, 0.0, 0.2321], ["C", 0.1667, 0.1667, 0.2321], ["C", 0.3333, 0.5, 0.2321], ["C", 0.5, 0.8333, 0.2321], ["C", 0.5, 0.3333, 0.2321], ["C", 0.6667, 0.6667, 0.2321], ["C", 0.8333, 0.0, 0.2321], ["C", 0.6667, 0.1667, 0.2321], ["C", 0.8333, 0.5, 0.2321], ["C", 0.0, 0.8333, 0.2321], ["C", 0.0, 0.3333, 0.2321], ["H", 0.1667, 0.6667, 0.2553], ["H", 0.3333, 0.0, 0.2553], ["H", 0.1667, 0.1667, 0.2553], ["H", 0.3333, 0.5, 0.2553], ["H", 0.5, 0.8333, 0.2553], ["H", 0.5, 0.3333, 0.2553], ["H", 0.6667, 0.6667, 0.2553], ["H", 0.8333, 0.0, 0.2553], ["H", 0.6667, 0.1667, 0.2553], ["H", 0.8333, 0.5, 0.2553], ["H", 0.0, 0.8333, 0.2553], ["H", 0.0, 0.3333, 0.2553], ["O", 0.9339, 0.3001, 0.9203], ["O", 0.5073, 0.236, 0.8477], ["O", 0.2405, 0.5335, 0.8152], ["Sc", 0.8126, 0.8435, 0.8907], ["Ta", 0.5192, 0.866, 0.6558], ["Ta", 0.3378, 0.4674, 0.7879], ["O", 0.7125, 0.0153, 0.6744], ["O", 0.9814, 0.7984, 0.733], ["Sc", 0.6952, 0.197, 0.9417], ["Sc", 0.4562, 0.9488, 0.8841], ["Ta", 0.7653, 0.6556, 0.7206], ["O", 0.3118, 0.7671, 0.8606], ["O", 0.6573, 0.5119, 0.8649], ["O", 0.669, 0.5023, 0.8091], ["O", 0.4724, 0.4684, 0.6295], ["O", 0.1387, 0.3548, 0.7716], ["O", 0.6684, 0.3516, 0.9646], ["O", 0.1788, 0.3334, 0.6274], ["O", 0.9647, 0.0892, 0.7426], ["Ta", 0.5498, 0.3053, 0.8085], ["Ta", 0.6505, 0.3346, 0.8789], ["O", 0.4539, 0.5891, 0.8597], ["O", 0.9793, 0.4914, 0.6304], ["Sc", 0.7671, 0.9433, 0.7565], ["Sc", 0.9729, 0.1342, 0.9366], ["Ta", 0.9266, 0.0932, 0.6624], ["O", 0.506, 0.0111, 0.6298], ["O", 0.3443, 0.6741, 0.9642], ["O", 0.3915, 0.6987, 0.7433], ["O", 0.9927, 0.0034, 0.9644], ["O", 0.2938, 0.9645, 0.9033], ["O", 0.6304, 0.9781, 0.7308], ["Ta", 0.7327, 0.1082, 0.823], ["Ta", 0.6823, 0.5194, 0.9375], ["Ta", 0.3245, 0.3247, 0.9351], ["O", 0.8786, 0.9056, 0.6772], ["O", 0.8441, 0.2737, 0.7387], ["O", 0.2689, 0.1313, 0.7279], ["Ta", 0.9874, 0.8295, 0.6573], ["Sc", 0.1148, 0.4842, 0.9317], ["O", 0.5291, 0.0353, 0.9633], ["O", 0.6441, 0.8183, 0.9651], ["O", 0.8184, 0.6501, 0.965], ["O", 0.1339, 0.8339, 0.6303], ["O", 0.5959, 0.1618, 0.9025], ["O", 0.4679, 0.2442, 0.7713], ["O", 0.1841, 0.4411, 0.7177], ["O", 0.9736, 0.8246, 0.9056], ["O", 0.7172, 0.9813, 0.7945], ["Ta", 0.4679, 0.2822, 0.7314], ["O", 0.0095, 0.5024, 0.965], ["O", 0.676, 0.466, 0.7317], ["O", 0.3277, 0.9396, 0.7495], ["O", 0.5984, 0.0066, 0.8509], ["O", 0.41, 0.448, 0.746], ["O", 0.5103, 0.8293, 0.91], ["Ta", 0.0265, 0.2843, 0.7374], ["O", 0.7778, 0.4639, 0.9119], ["O", 0.3404, 0.5122, 0.9224], ["O", 0.5156, 0.6309, 0.8014], ["O", 0.1639, 0.8449, 0.9637], ["O", 0.7178, 0.2909, 0.678], ["O", 0.7315, 0.7492, 0.7507], ["O", 0.6573, 0.6711, 0.9185], ["Ta", 0.1347, 0.8287, 0.9226], ["O", 0.8288, 0.1519, 0.9659], ["O", 0.3676, 0.7169, 0.6309], ["O", 0.1646, 0.3334, 0.9631], ["Ta", 0.2773, 0.5848, 0.8543], ["O", 0.1303, 0.4451, 0.8773], ["O", 0.6539, 0.8457, 0.6302], ["O", 0.1271, 0.1845, 0.6722], ["O", 0.6549, 0.3351, 0.6286], ["O", 0.9275, 0.2183, 0.6941], ["Ta", 0.617, 0.6184, 0.8364], ["O", 0.2267, 0.7886, 0.7064], ["O", 0.1327, 0.6622, 0.9135], ["O", 0.4394, 0.2925, 0.6841], ["O", 0.502, 0.3649, 0.9161], ["O", 0.8675, 0.1629, 0.6294], ["O", 0.8821, 0.6557, 0.6826], ["O", 0.1682, 0.2093, 0.9133], ["Ta", 0.393, 0.5653, 0.7138], ["O", 0.7996, 0.3244, 0.8619], ["O", 0.3439, 0.1754, 0.6306], ["O", 0.5636, 0.1839, 0.7238], ["Sc", 0.9388, 0.2552, 0.8777], ["O", 0.4846, 0.0018, 0.6846], ["O", 0.8675, 0.0425, 0.8991], ["Ta", 0.1696, 0.9208, 0.7225], ["Sc", 0.5077, 0.178, 0.6588], ["O", 0.7581, 0.797, 0.8481], ["O", 0.1433, 0.9422, 0.6821], ["Ta", 0.4985, 0.7005, 0.937], ["O", 0.3316, 0.1979, 0.9642], ["O", 0.5067, 0.5054, 0.9643], ["O", 0.8409, 0.6657, 0.6294], ["O", 0.4458, 0.751, 0.69], ["O", 0.9874, 0.9841, 0.6292], ["O", 0.3679, 0.3437, 0.8096], ["O", 0.9154, 0.1748, 0.8374], ["Sc", 0.8241, 0.4796, 0.6539], ["Ta", 0.4133, 0.8671, 0.7243], ["O", 0.5951, 0.6251, 0.7019], ["Ta", 0.3131, 0.3277, 0.6556], ["Ta", 0.7192, 0.1571, 0.7051], ["O", 0.3411, 0.4871, 0.6759], ["O", 0.6824, 0.2383, 0.8038]]}, "structure_after_r2scan": {"lattice_angstrom": [[9.228, 5.328, 0.0], [-9.228, 5.328, 0.0], [0.0, 0.0, 46.109]], "sites_fractional": [["Si", 0.9986, 0.4967, 0.5953], ["Si", 0.1616, 0.8308, 0.5951], ["Si", 0.9993, 0.996, 0.593], ["Si", 0.1687, 0.3336, 0.5931], ["Si", 0.3382, 0.6725, 0.5958], ["Si", 0.3351, 0.165, 0.5943], ["Si", 0.4957, 0.4931, 0.5949], ["Si", 0.6658, 0.8328, 0.5942], ["Si", 0.502, 0.0003, 0.5935], ["Si", 0.6644, 0.3316, 0.5932], ["Si", 0.833, 0.6636, 0.5937], ["Si", 0.8406, 0.1654, 0.5944], ["C", 0.167, 0.6659, 0.5825], ["C", 0.3323, 0.9971, 0.5816], ["C", 0.1674, 0.1641, 0.5807], ["C", 0.3347, 0.5035, 0.5811], ["C", 0.5017, 0.8349, 0.5802], ["C", 0.4987, 0.3303, 0.5798], ["C", 0.6646, 0.6638, 0.5822], ["C", 0.8333, 0.9971, 0.5804], ["C", 0.6707, 0.1664, 0.5814], ["C", 0.8326, 0.4978, 0.5805], ["C", 0.9982, 0.8305, 0.5798], ["C", 0.0018, 0.3334, 0.5806], ["Si", 0.1668, 0.6664, 0.5406], ["Si", 0.3328, 0.9993, 0.54], ["Si", 0.167, 0.166, 0.5397], ["Si", 0.3337, 0.5013, 0.5401], ["Si", 0.5001, 0.8334, 0.5396], ["Si", 0.4995, 0.3328, 0.5395], ["Si", 0.666, 0.666, 0.5403], ["Si", 0.8331, 0.9994, 0.5396], ["Si", 0.6678, 0.1666, 0.5399], ["Si", 0.8332, 0.4996, 0.5397], ["Si", 0.9996, 0.8327, 0.5394], ["Si", 0.0002, 0.3336, 0.5398], ["C", 0.1667, 0.5, 0.5262], ["C", 0.3333, 0.8333, 0.5262], ["C", 0.1667, 1.0, 0.5262], ["C", 0.3333, 0.3333, 0.5262], ["C", 0.5, 0.6667, 0.5262], ["C", 0.5, 0.1667, 0.5262], ["C", 0.6667, 0.5, 0.5262], ["C", 0.8333, 0.8333, 0.5262], ["C", 0.6667, 1.0, 0.5262], ["C", 0.8333, 0.3333, 0.5262], ["C", 0.0, 0.6667, 0.5262], ["C", 0.0, 0.1667, 0.5262], ["Si", 0.1667, 0.5, 0.4851], ["Si", 0.3333, 0.8333, 0.4851], ["Si", 0.1667, 1.0, 0.4851], ["Si", 0.3333, 0.3333, 0.4851], ["Si", 0.5, 0.6667, 0.4851], ["Si", 0.5, 0.1667, 0.4851], ["Si", 0.6667, 0.5, 0.4851], ["Si", 0.8333, 0.8333, 0.4851], ["Si", 0.6667, 1.0, 0.4851], ["Si", 0.8333, 0.3333, 0.4851], ["Si", 0.0, 0.6667, 0.4851], ["Si", 0.0, 0.1667, 0.4851], ["C", 0.1667, 0.6667, 0.4714], ["C", 0.3333, 0.0, 0.4714], ["C", 0.1667, 0.1667, 0.4714], ["C", 0.3333, 0.5, 0.4714], ["C", 0.5, 0.8333, 0.4714], ["C", 0.5, 0.3333, 0.4714], ["C", 0.6667, 0.6667, 0.4714], ["C", 0.8333, 0.0, 0.4714], ["C", 0.6667, 0.1667, 0.4714], ["C", 0.8333, 0.5, 0.4714], ["C", 0.0, 0.8333, 0.4714], ["C", 0.0, 0.3333, 0.4714], ["Si", 0.1667, 0.6667, 0.4305], ["Si", 0.3333, 0.0, 0.4305], ["Si", 0.1667, 0.1667, 0.4305], ["Si", 0.3333, 0.5, 0.4305], ["Si", 0.5, 0.8333, 0.4305], ["Si", 0.5, 0.3333, 0.4305], ["Si", 0.6667, 0.6667, 0.4305], ["Si", 0.8333, 0.0, 0.4305], ["Si", 0.6667, 0.1667, 0.4305], ["Si", 0.8333, 0.5, 0.4305], ["Si", 0.0, 0.8333, 0.4305], ["Si", 0.0, 0.3333, 0.4305], ["C", 1.0, 0.5, 0.417], ["C", 0.1667, 0.8333, 0.417], ["C", 0.0, 0.0, 0.417], ["C", 0.1667, 0.3333, 0.417], ["C", 0.3333, 0.6667, 0.417], ["C", 0.3333, 0.1667, 0.417], ["C", 0.5, 0.5, 0.417], ["C", 0.6667, 0.8333, 0.417], ["C", 0.5, 1.0, 0.417], ["C", 0.6667, 0.3333, 0.417], ["C", 0.8333, 0.6667, 0.417], ["C", 0.8333, 0.1667, 0.417], ["Si", 1.0, 0.5, 0.3759], ["Si", 0.1667, 0.8333, 0.3759], ["Si", 0.0, 0.0, 0.3759], ["Si", 0.1667, 0.3333, 0.3759], ["Si", 0.3333, 0.6667, 0.3759], ["Si", 0.3333, 0.1667, 0.3759], ["Si", 0.5, 0.5, 0.3759], ["Si", 0.6667, 0.8333, 0.3759], ["Si", 0.5, 1.0, 0.3759], ["Si", 0.6667, 0.3333, 0.3759], ["Si", 0.8333, 0.6667, 0.3759], ["Si", 0.8333, 0.1667, 0.3759], ["C", 0.1667, 0.6667, 0.3622], ["C", 0.3333, 0.0, 0.3622], ["C", 0.1667, 0.1667, 0.3622], ["C", 0.3333, 0.5, 0.3622], ["C", 0.5, 0.8333, 0.3622], ["C", 0.5, 0.3333, 0.3622], ["C", 0.6667, 0.6667, 0.3622], ["C", 0.8333, 0.0, 0.3622], ["C", 0.6667, 0.1667, 0.3622], ["C", 0.8333, 0.5, 0.3622], ["C", 0.0, 0.8333, 0.3622], ["C", 0.0, 0.3333, 0.3622], ["H", 0.1667, 0.6667, 0.339], ["H", 0.3333, 0.0, 0.339], ["H", 0.1667, 0.1667, 0.339], ["H", 0.3333, 0.5, 0.339], ["H", 0.5, 0.8333, 0.339], ["H", 0.5, 0.3333, 0.339], ["H", 0.6667, 0.6667, 0.339], ["H", 0.8333, 0.0, 0.339], ["H", 0.6667, 0.1667, 0.339], ["H", 0.8333, 0.5, 0.339], ["H", 0.0, 0.8333, 0.339], ["H", 0.0, 0.3333, 0.339], ["Si", 0.9997, 0.4997, 0.0], ["Si", 0.1652, 0.8346, 0.9992], ["Si", 0.9969, 0.9989, 0.9992], ["Si", 0.1646, 0.332, 1.0], ["Si", 0.3327, 0.6686, 0.0001], ["Si", 0.3309, 0.1694, 1.0], ["Si", 0.5002, 0.5009, 0.001], ["Si", 0.6627, 0.8322, 0.0005], ["Si", 0.5008, 0.0041, 0.999], ["Si", 0.6662, 0.3367, 0.0013], ["Si", 0.8324, 0.6657, 0.0008], ["Si", 0.8318, 0.164, 0.0006], ["C", 0.1667, 0.6685, 0.0132], ["C", 0.3325, 0.002, 0.0124], ["C", 0.1641, 0.1661, 0.0137], ["C", 0.3324, 0.5003, 0.0131], ["C", 0.4981, 0.8355, 0.0135], ["C", 0.4988, 0.3343, 0.014], ["C", 0.666, 0.6671, 0.0139], ["C", 0.8303, 0.9974, 0.0137], ["C", 0.6671, 0.1695, 0.0136], ["C", 0.8337, 0.5008, 0.0141], ["C", 0.9986, 0.833, 0.013], ["C", 0.9992, 0.3321, 0.0136], ["Si", 0.1669, 0.6673, 0.0543], ["Si", 0.3331, 0.0002, 0.054], ["Si", 0.1659, 0.1664, 0.0544], ["Si", 0.333, 0.4998, 0.0545], ["Si", 0.4995, 0.834, 0.0544], ["Si", 0.4996, 0.3334, 0.0548], ["Si", 0.6667, 0.6668, 0.0548], ["Si", 0.8327, 0.9993, 0.0545], ["Si", 0.6669, 0.1672, 0.0546], ["Si", 0.8336, 0.5, 0.0548], ["Si", 0.9998, 0.8333, 0.0542], ["Si", 0.9999, 0.3328, 0.0545], ["C", 0.1667, 0.5, 0.0681], ["C", 0.3333, 0.8333, 0.0681], ["C", 0.1667, 1.0, 0.0681], ["C", 0.3333, 0.3333, 0.0681], ["C", 0.5, 0.6667, 0.0681], ["C", 0.5, 0.1667, 0.0681], ["C", 0.6667, 0.5, 0.0681], ["C", 0.8333, 0.8333, 0.0681], ["C", 0.6667, 1.0, 0.0681], ["C", 0.8333, 0.3333, 0.0681], ["C", 0.0, 0.6667, 0.0681], ["C", 0.0, 0.1667, 0.0681], ["Si", 0.1667, 0.5, 0.1092], ["Si", 0.3333, 0.8333, 0.1092], ["Si", 0.1667, 1.0, 0.1092], ["Si", 0.3333, 0.3333, 0.1092], ["Si", 0.5, 0.6667, 0.1092], ["Si", 0.5, 0.1667, 0.1092], ["Si", 0.6667, 0.5, 0.1092], ["Si", 0.8333, 0.8333, 0.1092], ["Si", 0.6667, 1.0, 0.1092], ["Si", 0.8333, 0.3333, 0.1092], ["Si", 0.0, 0.6667, 0.1092], ["Si", 0.0, 0.1667, 0.1092], ["C", 0.1667, 0.6667, 0.1229], ["C", 0.3333, 0.0, 0.1229], ["C", 0.1667, 0.1667, 0.1229], ["C", 0.3333, 0.5, 0.1229], ["C", 0.5, 0.8333, 0.1229], ["C", 0.5, 0.3333, 0.1229], ["C", 0.6667, 0.6667, 0.1229], ["C", 0.8333, 0.0, 0.1229], ["C", 0.6667, 0.1667, 0.1229], ["C", 0.8333, 0.5, 0.1229], ["C", 0.0, 0.8333, 0.1229], ["C", 0.0, 0.3333, 0.1229], ["Si", 0.1667, 0.6667, 0.1638], ["Si", 0.3333, 0.0, 0.1638], ["Si", 0.1667, 0.1667, 0.1638], ["Si", 0.3333, 0.5, 0.1638], ["Si", 0.5, 0.8333, 0.1638], ["Si", 0.5, 0.3333, 0.1638], ["Si", 0.6667, 0.6667, 0.1638], ["Si", 0.8333, 0.0, 0.1638], ["Si", 0.6667, 0.1667, 0.1638], ["Si", 0.8333, 0.5, 0.1638], ["Si", 0.0, 0.8333, 0.1638], ["Si", 0.0, 0.3333, 0.1638], ["C", 1.0, 0.5, 0.1774], ["C", 0.1667, 0.8333, 0.1774], ["C", 0.0, 0.0, 0.1774], ["C", 0.1667, 0.3333, 0.1774], ["C", 0.3333, 0.6667, 0.1774], ["C", 0.3333, 0.1667, 0.1774], ["C", 0.5, 0.5, 0.1774], ["C", 0.6667, 0.8333, 0.1774], ["C", 0.5, 1.0, 0.1774], ["C", 0.6667, 0.3333, 0.1774], ["C", 0.8333, 0.6667, 0.1774], ["C", 0.8333, 0.1667, 0.1774], ["Si", 1.0, 0.5, 0.2184], ["Si", 0.1667, 0.8333, 0.2184], ["Si", 0.0, 0.0, 0.2184], ["Si", 0.1667, 0.3333, 0.2184], ["Si", 0.3333, 0.6667, 0.2184], ["Si", 0.3333, 0.1667, 0.2184], ["Si", 0.5, 0.5, 0.2184], ["Si", 0.6667, 0.8333, 0.2184], ["Si", 0.5, 1.0, 0.2184], ["Si", 0.6667, 0.3333, 0.2184], ["Si", 0.8333, 0.6667, 0.2184], ["Si", 0.8333, 0.1667, 0.2184], ["C", 0.1667, 0.6667, 0.2321], ["C", 0.3333, 0.0, 0.2321], ["C", 0.1667, 0.1667, 0.2321], ["C", 0.3333, 0.5, 0.2321], ["C", 0.5, 0.8333, 0.2321], ["C", 0.5, 0.3333, 0.2321], ["C", 0.6667, 0.6667, 0.2321], ["C", 0.8333, 0.0, 0.2321], ["C", 0.6667, 0.1667, 0.2321], ["C", 0.8333, 0.5, 0.2321], ["C", 0.0, 0.8333, 0.2321], ["C", 0.0, 0.3333, 0.2321], ["H", 0.1667, 0.6667, 0.2553], ["H", 0.3333, 0.0, 0.2553], ["H", 0.1667, 0.1667, 0.2553], ["H", 0.3333, 0.5, 0.2553], ["H", 0.5, 0.8333, 0.2553], ["H", 0.5, 0.3333, 0.2553], ["H", 0.6667, 0.6667, 0.2553], ["H", 0.8333, 0.0, 0.2553], ["H", 0.6667, 0.1667, 0.2553], ["H", 0.8333, 0.5, 0.2553], ["H", 0.0, 0.8333, 0.2553], ["H", 0.0, 0.3333, 0.2553], ["O", 0.9582, 0.3041, 0.9188], ["O", 0.5031, 0.2191, 0.8482], ["O", 0.2582, 0.5436, 0.8105], ["Sc", 0.8114, 0.836, 0.8905], ["Ta", 0.5217, 0.8586, 0.6555], ["Ta", 0.3487, 0.4601, 0.7861], ["O", 0.7182, 0.0106, 0.6739], ["O", 0.9887, 0.7626, 0.7347], ["Sc", 0.6749, 0.1808, 0.9428], ["Sc", 0.4483, 0.9367, 0.8831], ["Ta", 0.7725, 0.6318, 0.7211], ["O", 0.3041, 0.7609, 0.8591], ["O", 0.6459, 0.4963, 0.8651], ["O", 0.6747, 0.4847, 0.8098], ["O", 0.4731, 0.4621, 0.6294], ["O", 0.1455, 0.339, 0.7718], ["O", 0.6634, 0.3456, 0.9649], ["O", 0.1777, 0.3251, 0.6279], ["O", 0.976, 0.0751, 0.7422], ["Ta", 0.549, 0.2899, 0.8091], ["Ta", 0.6457, 0.3224, 0.8794], ["O", 0.4597, 0.5949, 0.8572], ["O", 0.9815, 0.4869, 0.6304], ["Sc", 0.7777, 0.9298, 0.7561], ["Sc", 0.9713, 0.1304, 0.9362], ["Ta", 0.9306, 0.0878, 0.6617], ["O", 0.5076, 0.0059, 0.6299], ["O", 0.3389, 0.6651, 0.9641], ["O", 0.4049, 0.6833, 0.7431], ["O", 0.9912, 0.0016, 0.9644], ["O", 0.2903, 0.9564, 0.9034], ["O", 0.6423, 0.9666, 0.7302], ["Ta", 0.7275, 0.0852, 0.8223], ["Ta", 0.6809, 0.5131, 0.9378], ["Ta", 0.322, 0.3172, 0.9355], ["O", 0.8826, 0.9008, 0.6768], ["O", 0.852, 0.2599, 0.7394], ["O", 0.2725, 0.1036, 0.7288], ["Ta", 0.9872, 0.8209, 0.657], ["Sc", 0.1218, 0.4863, 0.9346], ["O", 0.5176, 0.024, 0.964], ["O", 0.6397, 0.8141, 0.965], ["O", 0.8161, 0.645, 0.965], ["O", 0.1354, 0.8304, 0.6302], ["O", 0.5892, 0.1494, 0.9026], ["O", 0.4647, 0.2266, 0.772], ["O", 0.1954, 0.4237, 0.7182], ["O", 0.9671, 0.8118, 0.9065], ["O", 0.7161, 0.9596, 0.7937], ["Ta", 0.4661, 0.2612, 0.7318], ["O", 0.0034, 0.4978, 0.9654], ["O", 0.6825, 0.4457, 0.7336], ["O", 0.3321, 0.9128, 0.7505], ["O", 0.5976, 0.9869, 0.8512], ["O", 0.4163, 0.4295, 0.7453], ["O", 0.5033, 0.8222, 0.9104], ["Ta", 0.0349, 0.2698, 0.7374], ["O", 0.7742, 0.4549, 0.9121], ["O", 0.3393, 0.5052, 0.9221], ["O", 0.5309, 0.6203, 0.799], ["O", 0.1614, 0.8388, 0.9637], ["O", 0.7198, 0.2824, 0.6787], ["O", 0.7414, 0.7366, 0.7493], ["O", 0.6539, 0.6641, 0.9184], ["Ta", 0.132, 0.8205, 0.9228], ["O", 0.8253, 0.1537, 0.9651], ["O", 0.3688, 0.7116, 0.6311], ["O", 0.1666, 0.3314, 0.9635], ["Ta", 0.2809, 0.5843, 0.8503], ["O", 0.1341, 0.4341, 0.8703], ["O", 0.6574, 0.8423, 0.6301], ["O", 0.1321, 0.1758, 0.6725], ["O", 0.6549, 0.3286, 0.6289], ["O", 0.9332, 0.2103, 0.694], ["Ta", 0.6206, 0.6074, 0.8357], ["O", 0.2405, 0.7727, 0.7057], ["O", 0.1338, 0.656, 0.9136], ["O", 0.4385, 0.2793, 0.6848], ["O", 0.5, 0.3563, 0.9168], ["O", 0.8691, 0.1599, 0.6294], ["O", 0.8828, 0.6442, 0.6826], ["O", 0.1694, 0.1958, 0.9139], ["Ta", 0.4043, 0.5522, 0.7124], ["O", 0.7975, 0.3171, 0.863], ["O", 0.346, 0.1696, 0.6306], ["O", 0.5672, 0.1665, 0.7251], ["Sc", 0.9429, 0.2519, 0.8767], ["O", 0.4899, 0.9914, 0.6849], ["O", 0.8646, 0.0349, 0.8991], ["Ta", 0.1734, 0.8923, 0.723], ["Sc", 0.5111, 0.1696, 0.6588], ["O", 0.7654, 0.7837, 0.8476], ["O", 0.1387, 0.9201, 0.6836], ["Ta", 0.4964, 0.6933, 0.9369], ["O", 0.3305, 0.1927, 0.9647], ["O", 0.5053, 0.5018, 0.9643], ["O", 0.841, 0.6598, 0.6296], ["O", 0.4633, 0.7427, 0.6902], ["O", 0.99, 0.98, 0.6291], ["O", 0.375, 0.3398, 0.81], ["O", 0.9093, 0.1596, 0.837], ["Sc", 0.8252, 0.4701, 0.6537], ["Ta", 0.4265, 0.8535, 0.7248], ["O", 0.6003, 0.5982, 0.7018], ["Ta", 0.3145, 0.3185, 0.6551], ["Ta", 0.7263, 0.1492, 0.7054], ["O", 0.344, 0.4816, 0.6747], ["O", 0.6775, 0.2169, 0.8043]]}, "definitions": "The barrier for holes is the channel's valence edge less the insulator's, and that for electrons is the insulator's conduction edge less the channel's. By our own rule, the glass's valence edge passes over one filled level for every 20 anions, which in oxides usually puts it 0.2 to 0.7 eV under the highest, and with nitrogen can put it further. Its conduction edge passes over up to as many empty levels that are spread over fewer than ten atoms.", "run_times": ["r²SCAN and HSE06 on the channel's crystal (8 atoms): 8 s on 16 vCPUs (Intel Xeon).", "melt, quench and vibrations of the glass with PET-MAD, 6 runs (96 atoms): 1,505 to 1,688 s each on 4 vCPUs (AMD EPYC).", "r²SCAN relaxation of the glass in the DFT code, 6 runs (96 atoms): 323 to 549 s each on 16 vCPUs (Intel Xeon).", "levels of the glass in the DFT code, once with HSE06 and twice with dielectric-dependent PBE0, 6 runs (96 atoms): 288 to 812 s each on 16 vCPUs (Intel Xeon).", "melt and quench of the insulator on the channel with PET-MAD, 10 runs (276 atoms): 730 to 1,356 s each on 16 vCPUs (AMD EPYC, Intel Xeon).", "r²SCAN relaxation of the stack in the DFT code, 10 runs (372 atoms): 285 to 826 s each on 16 vCPUs (AMD EPYC, Intel Xeon)."]}